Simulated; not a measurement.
{"formula": "Sr2Ir3AuSn4", "space_group": "P-4m2", "property": "optical response and colour of a metal", "method": {"name": "r²SCAN", "program": "dft", "known_error": "In our tests on 21 metals, its reflectance near 633 nm missed the measured one by 4 percentage points in the median, but by 19 to 28 in copper, TiN and AuAl₂, and in an earlier test by 38 in VN."}, "notes": ["The spectrum is that of independent particles, without local fields or spin–orbit coupling. The free electrons' damping isn't calculated, but taken as 0.1 eV. The transitions between bands are smeared by 0.1 eV, and their lifetimes, which would smooth peaks and dips, are left out.", "A reflectance is a flat surface's at normal incidence, and the colour is that of its mirror reflection in daylight. They and ε are means over polarisations. The film is free-standing and has that mean ε, and the sunlight is AM1.5G. The sphere is far smaller than the wavelength, and a value for a range is a mean over photon energy.", "The lowest plasmon is taken as the first energy at which ε₁ rises through zero with an ε₂ under 2, or under 5 if that zero is sharp. The strongest peak of energy loss can lie far higher. Over 8 eV ε₁ often grazes zero, so the plasmon can be many eV wide, and another zero could have counted. Its energy hasn't been tested against measurement."], "structure": {"cell": {"a": 4.625, "c": 10.736}, "sites": [["Sr", "2g", 0, 0.5, 0.2482], ["Ir", "1a", 0, 0, 0], ["Ir", "2g", 0, 0.5, 0.6257], ["Au", "1b", 0.5, 0.5, 0], ["Sn", "1c", 0.5, 0.5, 0.5], ["Sn", "1d", 0, 0, 0.5], ["Sn", "2g", 0, 0.5, 0.8689]], "relaxed_in": "r²SCAN", "starting_structure": "a calculated one from the Alexandria database"}, "values": {"unscreened_plasma_energy_of_free_electrons_eV": 3.91, "least_unscreened_plasma_energy_over_polarisations_eV": 2.53, "polarisation_of_plasmon_and_onset": "across c", "lowest_plasmon_eV": 12.63, "interband_onset_eV": null, "reflectance_percent": {"450 nm": 49, "550 nm": 56, "633 nm": 54, "650 nm": 56}, "permittivity_at_633_nm": {"ε1": -4.3, "ε2": 12}, "interband_ε2": {"0.5 eV": 86, "0.75 eV": 59, "1 eV": 38, "1.25 eV": 25, "1.5 eV": 17, "2 eV": 12, "3 eV": 6.9, "5 eV": 6.4}, "plasmonic_quality_−ε1/ε2_at_633_nm": 0.36, "colour_CIELAB": {"L*": 79, "a*": -2, "b*": 6, "C*": 6}, "sunlight_absorbed_by_an_opaque_piece_percent": 37, "daylight_through_a_10_nm_film_percent": 35, "width_of_hyperbolic_range_eV": 0.0, "absorption_of_a_small_sphere_in_water_um2_per_um3": {"400 to 700 nm": 28, "700 to 1350 nm": 5.6}, "mean_interband_ε2_from_800_to_2500_nm": 41}, "ground_state": {"method": "r²SCAN", "program": "dft", "energy_above_hull_meV_per_atom": 67, "magnetic_order": "none"}, "notes_on_the_results": {"notes": ["The DFT code found the electrons' ground state again for the spectrum, with its own PAW datasets, at the structure that an earlier build had relaxed. The spectrum's ε₁ includes, at each photon energy, the part from the empty bands above those that are summed, and from the atoms' cores where their datasets allow that.", "The free electrons' plasma energy is 3.91 eV (4.4 across c and 2.5 along c). The plasmon is given for light polarised across c, where the crystal conducts best. That polarisation's ε₁ first rises through zero at 3.63 eV, but with an ε₂ of 5.2 that is too damped to count as a plasmon. The lowest zero that is sharp, or has little loss, is the plasmon at 12.63 eV.", "Up to 8 eV, the mean ε₂ of the transitions between bands has a local peak of 6.7 at 5.9 eV. For light polarised across c, the ε₂ of the transitions between bands is already over 1 at 0.3 eV, the lowest energy that is looked at, so no onset is given. A clear window, in which it stays under 1 just above the plasmon, is looked for only where the plasmon lies under 5 eV.", "At 633 nm, by axis, ε is −2.5 + 13i across c and −7.8 + 11i along c. Depending on the polarisation, it reflects 50% across c and 62% along c, a contrast of 12 points.", "Between 0.5 and 5 eV, a small sphere of it in water absorbs with its most prominent peak at 3.52 eV, where its cross-section for each volume is 54 μm² per μm³ and ε is −0.58 + 5.2i. The sphere's plasmon needs ε₁ near −3.5 and a small ε₂.", "From 6.68 eV to 7.29 eV, ε₁ is negative for one polarisation and positive for another. But to count as hyperbolic it has to be larger in size than ε₂ in both, and no such range is 0.05 eV wide. Within that stretch it comes nearest at 6.83 eV, where ε is −0.53 + 6.9i across c and 0.42 + 5.5i along c.", "ε₁ only grazes zero at the plasmon of 12.63 eV, so a small change in ε₁ would remove that crossing. At energies just above the plasmon it stays under 0.03, and it turns negative again at 12.90 eV. Its widest positive stretch after that is from 13.41 eV to the spectrum's end, at 24.00 eV."]}, "run_times": {"this_property": ["r²SCAN single point with independent-particle optics (10 atoms, 256 k-points, 90 empty bands, k·p interpolation between 128 of the k-points): 76 s on 16 vCPUs (Intel Xeon)."]}}